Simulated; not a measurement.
{"formula": "AgCdF4", "space_group": "I4/mcm", "property": "magnetic ground state among collinear orders", "method": {"name": "r²SCAN", "program": "dft", "known_error": "On insulators without a U in our tests, it told rightly whether a magnet has a net moment or is an antiferromagnet in 124 of 135, missed measured ordered moments by 0.4 μB on average, and gave an order to 9 of 22 that really have none. Its competing phases and elements may have used any of our builds. Put on one zero, their energies agreed within 0.13 meV per atom in nine of ten, but about one magnetic run in fifty ended in another state."}, "notes": ["The moments are spins alone, and a site's is that within a sphere whose radius is about 0.4 of its atom's shortest bond."], "caution": "Some of these results are doubtful; see the notes after them.", "structure": {"cell": {"a": 5.433, "c": 10.856}, "sites": [["Ag", "4d", 0, 0.5, 0], ["Cd", "4a", 0, 0, 0.25], ["F", "16l", 0.1983, 0.6983, 0.1335]], "relaxed_in": "r²SCAN", "starting_structure": "a calculated one, made by putting other elements into a structure from the Materials Project or the Crystallography Open Database and relaxing it with the learned potential PET-OMat"}, "values": {"magnetic_order": "antiferromagnetic", "kind_of_order_is_decided_in_this_method": true, "net_moment_μB_per_formula_unit": 0.0, "site_moments_μB": {"Ag": [0.58, -0.58], "F": [0.09, -0.09]}, "list_of_orders": [{"order": "the ground state's order (spins opposed in none of the Ag–Ag pairs at 3.84 Å and 1/3 at 5.43 Å)", "energy_meV_per_magnetic_atom": -4.3}, {"order": "spins opposed in all of the Ag–Ag pairs at 3.84 Å and none at 5.43 Å", "energy_meV_per_magnetic_atom": -3.4}, {"order": "spins opposed in half of the Ag–Ag pairs at 3.84 Å and 2/3 at 5.43 Å", "energy_meV_per_magnetic_atom": -1.8}, {"order": "spins opposed in half of the Ag–Ag pairs at 3.84 Å and half at 5.43 Å", "energy_meV_per_magnetic_atom": -1.8}, {"order": "parallel spins", "energy_meV_per_magnetic_atom": 0}]}, "ground_state": {"method": "r²SCAN", "program": "dft", "energy_above_hull_meV_per_atom": 0}, "notes_on_the_results": {"notes": ["By their coarse meshes of k-points, the list's energies can be several meV off.", "Spins are parallel out to 3.84 Å, and opposed in 1/3 of the Ag–Ag pairs at 5.43 Å and in all at 6.65 Å. The spins form alternating (001) layers, 5.4 Å apart.", "This is the lowest state found from eight collinear starts. The list's distances and energies, per Ag, are from rougher runs with fewer k-points, on the structure relaxed from parallel spins. With the full k-points, and relaxed only where that promised a gain, this state lies 4.3 meV per Ag below parallel spins. Relaxing this order promised next to no gain, so its structure is the one to which the parallel start relaxed. The list leaves out further states, from −1.6 up.", "Without a U, the gap in r²SCAN of a compound with moments on an open d shell can be several times too narrow."]}}